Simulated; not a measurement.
{"formula": "Y2In3Ga3", "space_group": "Pmmm", "property": "plasma frequency and Fermi velocity", "method": {"name": "r²SCAN", "program": "The DFT code and BoltzTraP2 26.3.1", "known_error": "In our tests on 28 metals, its plasma frequencies missed the measured ones by 13% in the median and were mostly too high, most of all in the magnets Fe and FeSn, at 1.7 and 2.6 times the measured."}, "notes": ["BoltzTraP2 interpolated the bands from 9944 irreducible k-points. The sums over the Fermi surface are at 300 K, without spin–orbit coupling. The plasma frequency is Drude's, unscreened. All electrons are taken to have one mean free path λ, which isn't calculated. Correlations that make electrons heavier are left out."], "values": {"plasma_frequency_eV": 6.05, "rms_fermi_velocity_1e5_m_per_s": 8.82, "resistivity_times_mean_free_path_1e-16_ohm_m2": 12.8, "lowest_plasma_frequency_eV": 5.56, "highest_plasma_frequency_eV": 6.56, "resistivity_times_mean_free_path_along_best_axis_1e-16_ohm_m2": 11.0, "resistivity_times_mean_free_path_along_worst_axis_1e-16_ohm_m2": 15.1}, "structure": {"cell": {"a": 4.332, "b": 4.451, "c": 9.083}, "sites": [["Y", "2q", 0, 0, 0.259], ["In", "1b", 0.5, 0, 0], ["In", "1e", 0, 0.5, 0], ["In", "1g", 0, 0.5, 0.5], ["Ga", "1d", 0.5, 0, 0.5], ["Ga", "2t", 0.5, 0.5, 0.2587]], "relaxed_in": "r²SCAN", "starting_structure": "a calculated one from the Alexandria database"}, "ground_state": {"method": "r²SCAN", "program": "dft", "energy_above_hull_meV_per_atom": 60, "magnetic_order": "none"}, "notes_on_the_results": {"notes": ["The plasma frequency is 6.56 eV along a, 6.00 along b and 5.56 along c, with a root mean square of 6.05. On their own k-mesh, these sums have 0.39 states per eV and atom at the Fermi level.", "The resistivity times λ is 11.0 × 10⁻¹⁶ Ω m² along a, 12.9 along b and 15.1 along c, with a harmonic mean of 12.8."]}, "run_times": {"this_property": ["r²SCAN single point with band energies (8 atoms, 252 k-points, bands at 90 k-points): 10 s on 4 vCPUs (AMD EPYC).", "r²SCAN single point with band energies, 14 runs (8 atoms, 252 k-points): from 8 s (bands at 216 k-points) to 34 s (bands at 2,486 k-points) on 16 vCPUs (AMD EPYC), summing to 4.7 min.", "BoltzTraP2, band interpolation and Boltzmann transport, 4 runs (8 atoms): from 11 s (4 bands, 90 irreducible k-points) to 27 s (5 bands, 1,331 irreducible k-points) on 4 vCPUs (AMD EPYC), summing to 66 s.", "BoltzTraP2, band interpolation and Boltzmann transport, 2 runs (8 atoms, 5 bands): 74 s (3,712 irreducible k-points) and 8.0 min (9,944 irreducible k-points) on 32 vCPUs (AMD EPYC).", "Together these used 6.3 vCPU-hours."]}}